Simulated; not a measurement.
{"formula": "InAlSe2", "space_group": "Cm", "property": "spin–orbit splittings at the band edges", "method": {"name": "r²SCAN with spin–orbit coupling", "program": "dft", "known_error": "In our tests on 11 semiconductors with no atom heavier than tellurium, r²SCAN's split-off energies were typically 5% under the measured ones (in Carrier and Wei, arXiv:cond-mat/0403409), while its gaps are usually too narrow, and its spin splittings have had only one test against measurement (Sakano et al., arXiv:1205.3005)."}, "notes": ["The bands, and so the gap, were made self-consistent with spin–orbit coupling, with no atom moved.", "Coordinates of k are in the reciprocal axes of the conventional cell."], "caution": "The crystal's structure or ground state is in some doubt; see the notes after the results.", "structure": {"cell": {"a": 17.394, "b": 3.88, "c": 6.425, "beta": 100.97}, "sites": [["In", "2a", 0, 0, 0], ["In", "2a", 0.3792, 0, 0.6662], ["Al", "2a", 0.6186, 0, 0.5983], ["Al", "2a", 0.7558, 0, 0.1714], ["Se", "2a", 0.0427, 0, 0.4647], ["Se", "2a", 0.33, 0, 0.1099], ["Se", "2a", 0.6241, 0, 0.9761], ["Se", "2a", 0.7498, 0, 0.5423]], "relaxed_in": "r²SCAN+rVV10", "starting_structure": "a calculated one from the Alexandria database"}, "values": {"r²SCAN_gap_without_the_coupling_eV": 0.96, "r²SCAN_gap_with_the_coupling_eV": 0.93, "valence_top_at": "zone-boundary point k = (1, 0, −0.5)", "conduction_bottom_at": "near k = (0.01, 0.37, 0)", "valence_spin_splitting_meV": 0, "valence_spin_splitting_coefficient_α_eV_Å": 0.06, "conduction_spin_splitting_meV": 32}, "ground_state": {"method": "r²SCAN+rVV10", "program": "dft", "energy_above_hull_meV_per_atom": 68, "magnetic_order": "none"}, "notes_on_the_results": {"notes": ["Without the coupling, neither edge is a threefold level that lies clear of the other bands, so no split-off energy is given.", "Spins at the valence edge: the band's two branches lie within 1 meV of each other. Near the zone-boundary point k = (1, 0, −0.5) they part by 2αk, with a linear coefficient α of 0.06 eV Å along [0 1 0] and next to nothing across it. The spins keep mostly to one axis, along [3 0 −1]. Their component along it makes up 99% of their squared length, with each direction of k weighted by its splitting squared. Rashba's pattern makes up 51% of the spins' squared length, with the same weights.", "Spins at the conduction edge: the band's two branches lie 32 meV apart, with their spins along [0 0 1]. The edge is a valley away from the k-points at which time reversal makes them meet, so it has no linear coefficient. Of such points the band comes nearest to the edge at the zone-boundary point k = (0.5, 0.5, 0), 21 meV higher, near which its branches part by 2αk, with α of 0.09 eV Å roughly along [0 3 1], under 0.05 roughly along [1 −2 1], and next to nothing at right angles to both.", "The remaining notes are on the crystal's structure and ground state.", "The crystal lies 68 meV per atom above another structure of this formula, one from OQMD in space group I4/mcm.", "At its size, the gap in r²SCAN+rVV10 is typically 20 to 40% too narrow, by our tests, and can be under half the real one."]}, "run_times": {"this_property": ["r²SCAN single point, 2 runs (8 atoms): 14 s (48 k-points) and 31 s (200 k-points) on 4 vCPUs (Intel Xeon).", "r²SCAN single point with band energies, 4 runs (8 atoms, 48 k-points): from 16 s (bands at 15 k-points) to 40 s (bands at 88 k-points) on 4 vCPUs (Intel Xeon), summing to 95 s.", "r²SCAN+SOC single point with band energies (8 atoms, 48 k-points, with a search for the band edges over many further k-points): 45 s on 16 vCPUs (Intel Xeon).", "Together these used 21 vCPU-minutes."]}}